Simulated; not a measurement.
{"property": "binding of a point defect to a dislocation", "host": "Si", "host_structure": "diamond-cubic", "dislocation": "Frank partial of interstitial type", "burgers_vector": "1/3⟨111⟩, 3.14 Å long", "line": "⟨110⟩", "fault_plane": "{111}", "form": "5/7 ring, with every atom fourfold (rings as seen along the line)", "defect": "interstitial Ti", "series": ["Interstitials at the Frank partial of interstitial type in Si, by defect", "Interstitial Ti at the dislocations of Si, by dislocation", "Interstitial Ti at the Frank partial of interstitial type in diamond-cubic elements, by host"], "definition": "The defect's energy in the perfect crystal less that at its best place found at the core, each over the same cell without it, so that a positive value means attraction. The defect is defined by the atoms added and removed, and may take any shape. The main value has the Fermi level at the middle of each method's own gap, and on each side the charge that HSE06 makes stable there, among those found. The cores' own bands keep their filling.", "cell": "A periodic cell of 624 atoms, 15.4 Å long along the line, has two straight dislocations of opposite sign, joined by a ribbon of extrinsic stacking fault. Each lies 19 Å from the nearest other, and the cell was strained to cancel its mean stress, except along the line. One dislocation takes the defect.", "method": "Plane-wave PAW DFT in our DFT code, at 0 K, with no vibrations or spin–orbit coupling. Every run has a cutoff of 330 eV (the middle of its fade, and below the program's default for many elements) and Gaussian smearing of 0.01 eV. r²SCAN relaxed the structures, at its own lattice. The values in HSE06 and a dielectric-dependent r²SCAN hybrid (8.5% exact exchange, which is 1/ε∞ in r²SCAN) are single points on those. Each supercell's energy follows our DFT code's search for lower electronic states, magnetic ones included. The reference is a perfect supercell of 576 atoms with the same length along the line. Forces are under 0.02 eV/Å, at the k-point (¼, ¼, ¼). Charged cells have Kumagai and Oba's correction, with r²SCAN's static permittivity (a mean of 11.7), and the two cells are aligned by the potential at the atoms farthest from the cores. A charge counts only where our own test finds its carriers bound to the defect, and not spread through the cell or along a core. A carrier that only a hybrid's own relaxation would trap is missed.", "search": "At the core the learned potential PET-MAD made 96 relaxations, from unlike hollows and other places and from random leaps. At each charge of the main search another learned potential relaxed 76 starts. In 168 more in all, the interstitial had changed places with a near atom. DFT relaxed 17 structures: the lowest of those, and at other charges its own lowest. The perfect crystal was searched likewise, with 4 in DFT. At the charge +1 at the core, HSE06 was also run on a structure of higher spin (10 Si at 2.42–2.98 Å, 4.0 Å from the core's middle), which in r²SCAN has 3 μB and lies 0.24 eV above the best. It isn't used. At the charge 0 at the core, HSE06 was also run on a structure of higher spin (8 Si at 2.47–2.92 Å, 1.8 Å from the core's middle), which in r²SCAN has 2 μB and lies 0.01 eV above the best. Each hybrid that ran at that charge takes the lower of the two, which in HSE06 and the dielectric-dependent r²SCAN hybrid is that structure.", "known_errors": "This kind of calculation missed its small check against measurements. In Si, r²SCAN binds neutral O 44% and neutral B 90% more strongly than measured, and neutral Au 53% more weakly, though measurements average over sites. A weaker check of sites, mostly against images of nitride alloys, passed with 9 of 10: in eight cases in GaN, AlN and diamond (four from one experiment) r²SCAN puts the solute on the observed side of the core, as its size alone would, and in GaN it picks the dislocation that gathers more Al, but not the one that gathers more Mg. Binding energies in other hosts, and the charge levels, are unchecked. In 15 repeats, a cell with 1.8 times the atoms changed r²SCAN's binding by 0.025 eV (3%) on average, and by up to 0.08 eV (20%) for a charged dopant in GaAs. In 5, a longer line changed it by 0.016 eV (1%) on average. In 29 random cases, two searches from different seeds, one twice as wide and neither with exchanges of atoms, gave main values within 0.05 eV in 25. For a vacancy and an interstitial in SiC they differed by 0.6 and 0.7 eV (19 and 66%). In 6 cases the energy at some charge differed by over 0.1 eV, so the other charges and the levels are less sure. On 67 bindings in 14 semiconductors, r²SCAN in VASP differed by 0.024 eV (2%) on average, and at most by 0.18 eV (43%), for Cu in InP. That leaves out five in which VASP ended in another spin state, and those in which it gave no value. In 58 tests of r²SCAN, PBEsol and RPBE on small cells, these settings gave forces within 0.5% of those at 600 eV with the default cores.", "doubts": ["Some of these results are doubtful; see the notes after them."], "charge": {"at_the_core": 0, "in_the_perfect_crystal": 1}, "binding_energy_eV": {"r²SCAN": 0.67, "HSE06": 0.58, "dielectric-dependent r²SCAN hybrid": 0.63}, "agreement": "All find attraction. They span 0.09 eV, or 14% of their mean size.", "by_charge": {"+2": {"r²SCAN at the core": "leaves holes in a band", "r²SCAN in the perfect crystal": "10 Si at 2.47–2.81 Å, 2.0 μB, and metastable, as freeing carriers to a band gains 0.09 eV"}, "+1": {"r²SCAN at the core": "8 Si at 2.43–3.03 Å, 1.0 μB", "r²SCAN in the perfect crystal": "10 Si at 2.47–2.77 Å, 3.0 μB", "binding_eV": {"r²SCAN": 0.61, "HSE06": 0.55}}, "0": {"r²SCAN at the core": "7 Si at 2.43–2.84 Å, 0.0 μB", "r²SCAN in the perfect crystal": "10 Si at 2.45–2.79 Å, 2.0 μB", "binding_eV": {"r²SCAN": 0.97, "HSE06": 1.08}}, "−1": {"r²SCAN at the core": "8 Si at 2.48–2.83 Å, 1.0 μB, but not stable while the clean core is neutral, so the core itself may hold these carriers", "r²SCAN in the perfect crystal": "10 Si at 2.46–2.77 Å, 1.0 μB, and metastable, as freeing carriers to a band gains 0.06 eV"}, "−2": {"r²SCAN at the core": "leaves electrons in a band", "r²SCAN in the perfect crystal": "not calculated"}}, "charge_levels": {"about": "Transitions between the charges that count, in eV above the perfect crystal's valence edge, so with no shallow, hydrogen-like ones. HSE06 has only the charges that r²SCAN makes stable, or nearly so, in or near its gap, at the core or in the crystal. The core's are given only within the window in which the clean core stays neutral, as judged by the clean array's bands and by opening a bond to trap two carriers.", "r²SCAN": {"crystal's_gap": 0.77, "in_the_perfect_crystal": {"+1/0": 0.69}, "window": [0.16, 0.42], "at_the_core": {"+1/0": 0.33}, "binding_eV_with_the_Fermi_level_at_the_window's_ends": [0.61, 0.7]}, "HSE06": {"crystal's_gap": 1.15, "in_the_perfect_crystal": {"+2/+1": 0.14, "+1/0": 1.07}, "window": [0.19, 0.8], "at_the_core": {"+1/0": 0.55}, "binding_eV_with_the_Fermi_level_at_the_window's_ends": [0.55, 0.8]}}, "by_place": {"about": "r²SCAN's binding at each unlike place that it relaxed, with the charge +1 there and in the perfect crystal.", "columns": ["x from the core's middle (Å)", "y", "the clean site's volume (% over the crystal's)", "nearest atoms", "binding (eV)"], "rows": [[-1.9, 1.0, 3.9, "8 Si at 2.43–3.03 Å, with 1 μB, for 3 in the crystal", 0.61], [-1.4, -1.1, 1.2, "8 Si at 2.46–2.99 Å, with 1 μB, for 3 in the crystal", 0.51], [-3.8, 0.8, 5.5, "10 Si at 2.48–3.09 Å, with 1 μB, for 3 in the crystal", 0.39], [-1.3, -1.1, 1.2, "7 Si at 2.36–2.88 Å, with 1 μB, for 3 in the crystal", 0.38], [-4.0, 0.7, 5.5, "10 Si at 2.42–2.98 Å", 0.38], [-1.9, 4.3, 1.9, "10 Si at 2.43–2.98 Å", 0.09], [-2.9, -2.7, 5.5, "10 Si at 2.47–2.92 Å", 0.09]]}, "structures_in_r²SCAN": {"about": "Of the main states. Atoms are given in Å from the guest, with z along the line, and at the core y normal to {111}. The crystal's nearest neighbours are 2.36 Å apart. An interstitial's clean site is the six nearest atoms of the clean cell. A Löwdin charge depends on its basis, and suits only a comparison of the two places.", "clean_core": {"period_ang": 3.85, "in_7.70_ang_of_line": {"rings_of_3_4_5_or_7_atoms": {"5": 4, "7": 6}, "atoms_without_their_four_usual_neighbours": {}}, "shortest_and_longest_bonds_ang": {"Si–Si": [2.26, 2.54]}, "least_and_greatest_bond_angle_deg": [86, 133]}, "at_the_core": {"ang_from_the_core's_middle": 2.1, "side": "away from the extra half-plane (stretched)", "clean_site's_Voronoi_volume_percent_over_the_crystal's": 5.1, "electron's_potential_energy_at_the_clean_site_over_the_far_atoms'_eV": -0.27, "nearest_atoms": "7 Si at 2.43–2.84 Å", "host_atoms_that_moved_over_0.3_bonds": 0, "Lowdin_charge_e": 0.62, "moment_added_to_the_cell_muB": 0.0, "atoms": ["Ti 0.00 0.00 0.00", "Si -1.27 -1.39 -1.54", "Si 0.04 -2.46 0.59", "Si -0.83 1.53 1.91", "Si 2.56 -0.01 -0.38", "Si -0.82 1.59 -1.91", "Si -1.08 -1.34 2.26", "Si 2.01 -1.37 1.48", "Si -2.10 2.21 0.00", "Si 1.88 -1.33 -2.37", "Si 2.37 2.33 -0.13", "Si 1.16 2.91 1.81", "Si 1.19 2.91 -2.05", "Si -0.10 -2.23 -3.37"]}, "in_the_perfect_crystal": {"nearest_atoms": "10 Si at 2.47–2.77 Å", "host_atoms_that_moved_over_0.3_bonds": 0, "Lowdin_charge_e": 0.51, "moment_added_to_the_cell_muB": 3.0, "guest's_Hirshfeld_moment_muB": 1.41, "charge_correction_eV": 0.07, "atoms": ["Ti 0.00 0.00 0.00", "Si 1.16 -0.83 -2.02", "Si 1.16 -0.82 2.02", "Si 0.00 2.47 0.00", "Si -2.33 -0.82 0.00", "Si 1.13 1.60 -1.96", "Si -1.13 -1.60 -1.96", "Si -2.26 1.60 0.00", "Si 1.13 1.60 1.96", "Si 2.26 -1.60 0.00", "Si -1.13 -1.60 1.96"]}}, "notes_on_the_results": {"doubts": ["The main value in HSE06 and the dielectric-dependent r²SCAN hybrid is for another structure at the core, which was relaxed with 2 μB, while r²SCAN's has 0."]}, "run_times": ["r²SCAN relaxation of the host alone in the dipole's cell, with a search for lower electronic states, in our DFT code (624 atoms): 403 s on 32 vCPUs (AMD EPYC).", "a search of a defect's sites and shapes, with the learned potential PET-MAD, 2 runs (576 to 624 atoms): 316 to 518 s each on 16 vCPUs (AMD EPYC).", "r²SCAN relaxation of the defect in the dipole's cell, with a search for lower electronic states, in our DFT code, 11 runs (625 atoms): 1,425 to 2,328 s each on 32 vCPUs (AMD EPYC, Intel Xeon).", "relaxations with a learned potential, and not DFT, 17 runs (577 to 625 atoms): 4 to 27 s each on one shared H100.", "r²SCAN relaxation of the defect in the dipole's cell, with a search for lower electronic states, in our DFT code, 6 runs (625 atoms): 63 to 87 s each on one H100.", "r²SCAN relaxation of the host after the guest has left, in the dipole's cell, with a search for lower electronic states, in our DFT code, 4 runs (624 atoms): 29 to 39 s each on one H100.", "HSE06 single point of the defect in the dipole's cell, with a search for lower electronic states, in our DFT code, 2 runs (625 atoms): 71 to 172 s each on one H200.", "HSE06 single point of the host alone in the dipole's cell, with a search for lower electronic states, in our DFT code (624 atoms): 51 s on one H200.", "HSE06 single point of the defect in the dipole's cell, with a search for lower electronic states, in our DFT code, 4 runs (625 atoms): 102 to 207 s each on one H100.", "r²SCAN relaxation of carriers that the clean core traps, in the dipole's cell, with a search for lower electronic states, in our DFT code, 2 runs (624 atoms): 420 to 443 s each on 32 vCPUs (AMD EPYC).", "dielectric-dependent r²SCAN hybrid single point of the defect in the dipole's cell, with a search for lower electronic states, in our DFT code (625 atoms): 89 s on one H200.", "dielectric-dependent r²SCAN hybrid single point of the host alone in the dipole's cell, with a search for lower electronic states, in our DFT code (624 atoms): 70 s on one H100.", "r²SCAN relaxation of the host alone in the perfect supercell, with a search for lower electronic states, in our DFT code (576 atoms): 321 s on 32 vCPUs (AMD EPYC).", "r²SCAN relaxation of the defect in the perfect supercell, with a search for lower electronic states, in our DFT code, 4 runs (577 atoms): 1,018 to 1,353 s each on 32 vCPUs (AMD EPYC).", "HSE06 single point of the defect in the perfect supercell, with a search for lower electronic states, in our DFT code, 3 runs (577 atoms): 56 to 126 s each on one H200.", "HSE06 single point of the host alone in the perfect supercell, with a search for lower electronic states, in our DFT code (576 atoms): 47 s on one H100.", "HSE06 single point of the defect in the perfect supercell, with a search for lower electronic states, in our DFT code (577 atoms): 84 s on one H100.", "dielectric-dependent r²SCAN hybrid single point of the defect in the perfect supercell, with a search for lower electronic states, in our DFT code (577 atoms): 79 s on one H200.", "dielectric-dependent r²SCAN hybrid single point of the host alone in the perfect supercell, with a search for lower electronic states, in our DFT code (576 atoms): 56 s on one H200.", "dielectric-dependent r²SCAN hybrid single point of the defect in the dipole's cell, with a search for lower electronic states, in our DFT code, 2 runs (625 atoms): 158 to 184 s each on one H100."]}